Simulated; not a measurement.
{"formula": "V2Ru", "space_group": "I4/mmm", "property": "surface energy and work function", "of": {"face": "(1 0 3)", "termination": "V2Ru, with V2Ru at 2.11 Å beneath it as cut"}, "method": {"name": "r²SCAN on a slab", "program": "dft", "known_error": "In our r²SCAN tests, work functions were 0.2 eV too low on average and up to 0.7 (37 faces of 16 crystals), and five elements' mean surface energies within 21% of measurement; compounds' are untested."}, "notes": ["The surface stress is rough: in our test on one face of a metal, it went from 0.8 to 1.9 N/m with the mesh and the thickness.", "The cut breaks 32.0 V–Ru (2.59 to 2.99 Å), 26.7 V–V (2.55 to 3.05 Å) and 5.3 Ru–Ru (2.96 Å) bonds per nm², for the two new faces together.", "The slab is bare and stoichiometric. A learned potential (PET-OMat) chose its cut and starting positions, from which r²SCAN relaxed it. A reconstruction may have been missed, and no other thickness was tried."], "structure": {"cell": {"a": 2.961, "c": 9.026}, "sites": [["V", "4e", 0, 0, 0.3311], ["Ru", "2a", 0, 0, 0]], "relaxed_in": "r²SCAN", "starting_structure": "a calculated one, made by putting other elements into a structure from the Materials Project or the Crystallography Open Database and relaxing it with the learned potential PET-OMat", "slab": {"atoms": 21, "thickness_A": 14.8, "surface_cell": {"a": 2.96, "b": 6.5, "gamma": 103.2}}}, "values": {"surface_energy_J_per_m2": 2.99, "work_function_eV": 4.67, "tensile_surface_stress_averaged_over_directions_N_per_m": 3.1, "outer_atoms_move_out_from_slab_middle_A": {"V": -0.01, "Ru": -0.16}}, "ground_state": {"method": "r²SCAN", "program": "dft", "energy_above_hull_meV_per_atom": 0, "magnetic_order": "none"}, "run_times": {"this_property": ["The learned potential PET-OMat, first guess at the structure, which DFT may not use (3 atoms): 9 s on 4 vCPUs (AMD EPYC).", "The learned potential PET-OMat, screening and relaxations of candidate slabs, 4 runs (at most 112 atoms): from 23 s (1 face) to 50 s (12 faces) on 16 vCPUs, summing to 2.3 min.", "r²SCAN relaxation in a fixed cell, 2 runs (cell with vacuum, 5 steps): 40 s (9 atoms, 169 k-points) and 3.1 min (21 atoms, 78 k-points) on 4 vCPUs (Intel Xeon).", "r²SCAN relaxation in a fixed cell (18 atoms, 81 k-points, cell with vacuum, 5 steps): 26 s on 16 vCPUs (Intel Xeon).", "r²SCAN relaxation in a fixed cell (18 atoms, 104 k-points, cell with vacuum, 5 steps): 4 s on one H100 GPU.", "r²SCAN single point, 3 runs: from 8 s (6 atoms, 2,535 k-points) to 34 s (18 atoms, 169 k-points, cell with vacuum) on 16 vCPUs, summing to 73 s.", "r²SCAN single point, 5 runs: from 58 s (3 atoms, 5,415 k-points) to 2.2 min (18 atoms, 209 k-points, cell with vacuum) on 4 vCPUs (Intel Xeon), summing to 6.9 min.", "Together these used 1.8 vCPU-hours and 4 s of an H100.", "These runs were for 4 cuts of its faces together."]}}